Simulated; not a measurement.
{"formula": "La2CCl", "space_group": "R-3m", "property": "orbital make-up of the electronic states", "method": {"name": "r²SCAN, with Löwdin's projections of the states", "program": "our DFT code", "known_error": "In our tests on 61 crystals, our DFT code and VASP agreed within 0.05 eV on a centre and 1 point on a share nine times in ten, but another choice of orbitals often changes a share by 10 to 60% of itself, and typically moves a centre by 0.1 eV, or by 0.3 for an early metal's d and 0.7 for a metal's p."}, "notes": ["Our DFT code projects the states on free atoms' orbitals, made orthogonal by Löwdin's method, and our own script averages over energy, so counts and shares are approximate.", "A shell's centre is the mean energy of the middle 80% of its filled states, over all its element's atoms, and its marks are the means around their 10% and 90% points. Its count includes its share of the bonds, so a formally empty shell has one too.", "Energies are from the Fermi level, and states are counted down to −12 eV, or −17 for La 5d, C 2p and Cl 3p. A shell may have gaps between its marks, so its centre is a mean and needn't be a level. Weight in a distant band can pull a mark far out, and the centre too.", "Densities of states are of both spins, and are converged to about 5%, except beside narrow peaks and in dips. Those at the Fermi level are averaged over about 0.1 eV, so beside a steep edge they take in its tail.", "The rest of the states lies in shells that aren't named, such as most elements' outer s, or in no orbital, as between the atoms. Most metals' empty p shells aren't projected on, so their neighbours' counts and shares take in part of that weight.", "The d shell of La is wide enough to take in part of the neighbours' states, so its weight in the filled states and at the Fermi level can be too high.", "The f shell of La is empty in the free atom, so its count is mixed in from other states, and its weight in the filled states and at the Fermi level depends much on the projection."], "values": {"filled_shells": {"La 5d": {"electrons_per_atom": 2.0, "centre_eV": -2.42, "lower_mark_eV": -8.1, "upper_mark_eV": -0.3}, "La 4f": {"electrons_per_atom": 0.2, "centre_eV": -2.21, "lower_mark_eV": -7.3, "upper_mark_eV": -0.5}, "C 2p": {"electrons_per_atom": 3.1, "centre_eV": -1.66, "lower_mark_eV": -2.3, "upper_mark_eV": -1.2}, "Cl 3p": {"electrons_per_atom": 5.4, "centre_eV": -6.48, "lower_mark_eV": -7.0, "upper_mark_eV": -5.9}}, "states_at_the_fermi_level_per_eV_per_atom": 0.41, "mean_states_per_eV_per_atom_in_ranges_from_the_fermi_level": {"−1.5 to 0 eV": 0.52, "−0.3 to 0 eV": 0.37, "0 to 0.3 eV": 0.43, "0 to 1.5 eV": 0.48}, "shares_at_the_fermi_level_percent": {"La 5d": 85, "La 4f": 8, "C 2p": 3, "Cl 3p": 2, "the rest": 3}, "states_at_the_fermi_level_per_eV_per_atom_of_its_element": {"La 5d": 0.7, "La 4f": 0.067, "C 2p": 0.045, "Cl 3p": 0.028}}, "structure": {"cell": {"a": 3.865, "c": 21.957}, "sites": [["La", "6c", 0, 0, 0.2686], ["C", "3a", 0, 0, 0], ["Cl", "3b", 0, 0, 0.5]], "relaxed_in": "r²SCAN", "starting_structure": "a measured one from the Crystallography Open Database"}, "ground_state": {"method": "r²SCAN", "program": "our DFT code", "energy_above_hull_meV_per_atom": 0, "magnetic_order": "none"}, "notes_on_the_results": {"notes": ["Within 1.5 eV of the Fermi level the density of states, per eV and atom and averaged over about 0.1 eV, is highest (1.77) at the lower end of that range. Within 1.5 eV of the Fermi level it is lowest (0.095) at −0.90 eV."]}, "run_times": {"this_property": ["Our DFT code, r²SCAN single point with density of states (4 atoms, 11×11×11 k-mesh, 20×20×20 k-mesh for the density of states): 14 s on 16 vCPUs (AMD EPYC)."]}}